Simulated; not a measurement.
{"formula": "SrCaHfSnO6", "space_group": "F-43m", "property": "spin–orbit splittings at the band edges", "method": {"name": "r²SCAN with spin–orbit coupling", "program": "dft", "known_error": "In our tests on 11 semiconductors with no atom heavier than tellurium, r²SCAN's split-off energies were typically 5% under the measured ones (in Carrier and Wei, arXiv:cond-mat/0403409), while its gaps are usually too narrow, and its spin splittings have had only one test against measurement (Sakano et al., arXiv:1205.3005)."}, "notes": ["The bands, and so the gap, were made self-consistent with spin–orbit coupling, with no atom moved.", "The remaining notes are on the crystal's structure and ground state.", "The gap in r²SCAN is typically 20 to 30% too narrow, by our tests."], "values": {"r²SCAN_gap_without_the_coupling_eV": 4.67, "r²SCAN_gap_with_the_coupling_eV": 4.66, "valence_top_at": "Γ", "conduction_bottom_at": "Γ", "valence_split_off_energy_eV": 0.018, "valence_spin_splitting_meV": 0, "conduction_spin_splitting_meV": 0, "conduction_spin_splitting_coefficient_α_eV_Å": "under 0.05"}, "structure": {"cell": {"a": 8.136}, "sites": [["Sr", "4a", 0, 0, 0], ["Ca", "4b", 0.5, 0.5, 0.5], ["Hf", "4c", 0.25, 0.25, 0.25], ["Sn", "4d", 0.75, 0.75, 0.75], ["O", "24g", 0.5012, 0.25, 0.25]], "relaxed_in": "r²SCAN", "starting_structure": "a calculated one from the Alexandria database"}, "ground_state": {"method": "r²SCAN", "program": "dft", "energy_above_hull_meV_per_atom": 96, "magnetic_order": "none"}, "notes_on_the_results": {"notes": ["Without the coupling, the valence edge at Γ is a threefold level. With it, the edge there is fourfold, counting spins, and a twofold level lies 18 meV lower, which is the split-off energy.", "Without the coupling, the conduction edge isn't a threefold level that lies clear of the other bands, so it gets no split-off energy.", "Spins at the valence edge: the band's two branches lie within 1 meV of each other. At Γ the level is fourfold, or nearly, so no one linear coefficient describes it.", "Spins at the conduction edge: the band's two branches lie within 1 meV of each other. Near Γ they have no splitting that is linear in k, or one with a coefficient under 0.05 eV Å."]}, "run_times": {"this_property": ["r²SCAN+SOC single point with band energies (10 atoms, 4×4×4 k-mesh, with a search for the band edges over many further k-points): 13 s on 16 vCPUs (AMD EPYC)."]}}